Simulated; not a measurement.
{"formula": "CoPd5Cu6", "space_group": "Immm", "property": "relaxed structure and formation energy", "method": {"name": "r²SCAN", "program": "dft", "known_error": "On magnetic metals in our tests, it missed measured formation enthalpies by 0.08 eV per atom and volumes by 2% on average. Its competing phases and elements may have used any of our builds. Put on one zero, their energies agreed within 0.13 meV per atom in nine of ten, but about one magnetic run in fifty ended in another state."}, "notes": ["A learned potential took the relaxation's first steps, and DFT finished it. No distortion of lower symmetry was looked for, except any that an order of spins or orbitals brings, so the crystal may be unstable against one.", "The hull is built from a list of measured and predicted phases of these elements, in the same method. Most of those were relaxed by a learned potential and then loosely by DFT, which in a few left the potential's cell as it was.", "In our tests the cohesive energies of 22 transition metals missed by 0.4 eV per atom on average, and a compound carries its elements' errors in proportion.", "The states at the Fermi level are averaged over about 0.1 eV.", "A label such as Pd1 counts that element's sites, in the structure's order.", "The formation energy is relative to ferromagnetic fcc Co (lower in r²SCAN than its usual form), fcc Pd (ferromagnetic in r²SCAN, unlike the real metal; the moments lower that metal by about 10 meV per Pd atom) and fcc Cu.", "Our list of phases has no other structure of this formula, so none was compared.", "r²SCAN puts the magnetic metals Cr, Fe and Co too low in energy beside many of their compounds, so one that has been made can seem unstable, most of all where that element is among its competing phases. In our tests, the formation energies of CoSb, Co₂P, Zr₂Co, HfCo₂, FeGe, FeSi and Cr₃Si lay about 0.1 to 0.2 eV per atom above measured ones, but those of Pt's alloys with Cr or Fe (CrPt₃, FePt, FePt₃ and Fe₃Pt) lay about as far below.", "r²SCAN can give a metal moments that are too large, or that the real one lacks, and can choose the wrong order."], "caution": "Some of these results are doubtful; see the notes after them.", "structure": {"cell": {"a": 4.198, "b": 5.912, "c": 12.574}, "sites": [["Co", "2a", 0, 0, 0], ["Pd", "2d", 0.5, 0, 0.5], ["Pd", "4i", 0, 0, 0.3353], ["Pd", "4j", 0.5, 0, 0.1699], ["Cu", "4h", 0, 0.262, 0.5], ["Cu", "8l", 0, 0.2435, 0.1633]], "relaxed_in": "r²SCAN", "before_relaxation": {"source": "a calculated one from the Alexandria database", "space_group": "Immm", "cell": {"a": 3.88, "b": 7.165, "c": 11.637}, "sites": [["Co", "2a", 0, 0, 0], ["Pd", "2d", 0.5, 0, 0.5], ["Pd", "4i", 0, 0, 0.3309], ["Pd", "4j", 0.5, 0, 0.1585], ["Cu", "4h", 0, 0.2491, 0.5], ["Cu", "8l", 0, 0.249, 0.1648]]}}, "values": {"formation_energy_eV_per_atom": -0.072, "energy_above_hull_meV_per_atom": 39, "cohesive_energy_eV_per_atom": 4.12, "band_gap_eV": 0.0, "states_at_fermi_level_per_eV_per_atom": 0.28, "unenhanced_sommerfeld_coefficient_mJ_per_K2_per_mol_of_atoms": 0.67, "density_g_per_cm3": 10.35, "volume_Å3_per_atom": 13.0, "magnetic_order": "antiferromagnetic", "kind_of_order_is_decided_in_this_method": true, "net_moment_μB_per_formula_unit": 0.0, "dimensions_of_bonding": 3, "is_polar": false, "nearest_neighbours_Å": {"Co–Cu": 2.51, "Pd–Cu": 2.55}, "neighbours": {"Co": "8 Cu (4 at 2.51 and 4 at 2.53 Å) and 6 Pd (2 at 2.96 and 4 at 2.99 Å)", "Pd1": "8 Cu (4 at 2.55 and 4 at 2.61 Å), 4 Pd at 2.95 Å and 2 Co at 2.96 Å", "Pd2": "8 Cu (6 at 2.59 and 2 at 2.60 Å) and 6 Pd (2 at 2.95 and 4 at 2.96 Å)", "Pd3": "8 Cu (4 at 2.55, 2 at 2.56 and 2 at 2.59 Å) and 4 Pd at 2.96 Å", "Cu1": "2 Co at 2.53 Å, 6 Pd (2 at 2.56, 2 at 2.59 and 2 at 2.61 Å) and 5 Cu (1 at 2.81 and 4 at 2.94 Å)", "Cu2": "1 Co at 2.51 Å, 7 Pd (3 at 2.55, 3 at 2.59 and 1 at 2.60 Å) and 6 Cu (1 at 2.88, 2 at 2.94 and 3 at 3.03 Å)"}, "lowest_mixture_of_other_formulas": [{"formula": "Pd3Cu4", "space_group": "R-3", "share_of_atoms": 0.583, "formation_energy_eV_per_atom": -0.121, "structure_is_from": "Alexandria"}, {"formula": "PdCu", "space_group": "Pm-3m", "share_of_atoms": 0.333, "formation_energy_eV_per_atom": -0.124, "structure_is_from": "the Materials Project"}, {"formula": "Co", "share_of_atoms": 0.083}], "energy_above_that_mixture_meV_per_atom": 39}, "notes_on_the_results": {"notes": ["The crystal's relaxation moved far from the starting structure."]}, "run_times": {"relaxation_and_ground_state": ["The learned potential PET-OMat, first guess at the structure, which DFT may not use (12 atoms): 8 s on 4 vCPUs (Intel Xeon).", "r²SCAN single point, 2 runs (12 atoms): 26 s (300 k-points, light settings) and 28 s (72 k-points, spin-polarised) on 4 vCPUs (Intel Xeon).", "r²SCAN single point, 27 runs (spin-polarised): from 8 s (12 atoms, 360 k-points, light settings) to 6.5 min (48 atoms, 192 k-points) on 16 vCPUs, summing to 32 min.", "r²SCAN relaxation, 7 runs (spin-polarised): from 13 s (12 atoms, 288 k-points, 6 steps) to 4.1 min (24 atoms, 400 k-points, 9 steps) on 16 vCPUs, summing to 13 min.", "r²SCAN single point, out of memory (48 atoms, 144 k-points, spin-polarised): 2 s on 32 vCPUs (Intel Xeon).", "r²SCAN single point with band energies, 2 runs (24 atoms, 400 k-points, bands at 116 k-points, spin-polarised): 3.4 to 4.2 min each on 16 vCPUs (Intel Xeon).", "Together these used 14 vCPU-hours."]}}